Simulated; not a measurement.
{"formula": "LiBr", "space_group": "P6_3mc", "property": "orbital make-up of the electronic states", "method": {"name": "r²SCAN, with Löwdin's projections of the states", "program": "our DFT code", "known_error": "In our tests on 61 crystals, our DFT code and VASP agreed within 0.05 eV on a centre and 1 point on a share nine times in ten, but another choice of orbitals often changes a share by 10 to 60% of itself, and typically moves a centre by 0.1 eV, or by 0.3 for an early metal's d and 0.7 for a metal's p."}, "notes": ["Our DFT code projects the states on free atoms' orbitals, made orthogonal by Löwdin's method, and our own script averages over energy, so counts and shares are approximate.", "A shell's centre is the mean energy of the middle 80% of its filled states, over all its element's atoms, and its marks are the means around their 10% and 90% points. Its count includes its share of the bonds, so a formally empty shell has one too.", "Energies are from the valence-band top, and states are counted down to −17 eV. A shell may have gaps between its marks, so its centre is a mean and needn't be a level. Weight in a distant band can pull a mark far out, and the centre too.", "The shares of the highest filled and the lowest empty state are means over any states that are degenerate with them. Those within 0.3 eV can differ, since a flatter band nearby can outweigh that state.", "These states are calculated without spin–orbit coupling, which would split Br 4p.", "The remaining notes are on the crystal's structure and ground state.", "The gap of a halide in r²SCAN is typically 25 to 35% too narrow, by our tests."], "caution": "Some of these results are doubtful; see the notes after them.", "structure": {"cell": {"a": 4.157, "c": 6.688}, "sites": [["Li", "2b", "1/3", "2/3", 0], ["Br", "2b", "1/3", "2/3", 0.3794]], "relaxed_in": "r²SCAN", "starting_structure": "a calculated one from the Materials Cloud three-dimensional crystals database, as copied in the data set Massive Atomic Diversity"}, "values": {"filled_shells": {"Br 4p": {"electrons_per_atom": 5.8, "centre_eV": -0.94, "lower_mark_eV": -1.8, "upper_mark_eV": -0.3}}, "shares_within_0.3_eV_of_the_valence_band_top_percent": {"Br 4p": 99, "the rest": 1}, "shares_within_0.3_eV_of_the_conduction_band_bottom_percent": {"Br 4p": 2, "the rest": 98}, "shares_of_the_highest_filled_state_percent": {"Br 4p": 100}, "shares_of_the_lowest_empty_state_percent": {"the rest": 100}}, "ground_state": {"method": "r²SCAN", "program": "our DFT code", "energy_above_hull_meV_per_atom": 0, "magnetic_order": "none"}, "notes_on_the_results": {"notes": ["The rest of the states lies in shells that aren't named, such as most elements' outer s, or in no orbital, as between the atoms. At the conduction-band bottom it is so large that the named shells are a poor description. Most metals' empty p shells aren't projected on, so their neighbours' counts and shares take in part of that weight."]}, "run_times": {"this_property": ["Our DFT code, r²SCAN single point with density of states (4 atoms, 196 k-points, 2,025-point k-mesh for the density of states): 10 s on 4 vCPUs (AMD EPYC)."]}}